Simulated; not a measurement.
{"formula": "K3AlP2", "space_group": "P-1", "property": "Bader charges", "method": {"name": "r²SCAN+rVV10, with Bader's analysis of the density", "program": "our DFT code", "known_error": "In our tests on over 100 crystals, our DFT code's and VASP's mean charges of an element differed by 0.01 e in the median, and by about 0.3 e at most, in perchlorates, where our DFT code's match a calculation with all the electrons."}, "notes": ["Sites are numbered by element in the order of the structure's list, and are given only where an element's atoms differ by 0.05 e or more.", "A Bader charge is not an oxidation state: in a salt it's usually smaller, and in an alloy it also counts how the atoms share the space.", "Our own script averages the atoms' charges, and gives any maximum of the density on a bond between two like atoms of a non-metal or metalloid to those atoms."], "caution": "The crystal's structure or ground state is in some doubt; see the notes after the results.", "structure": {"cell": {"a": 8.789, "b": 11.744, "c": 15.141, "alpha": 72.58, "beta": 73.25, "gamma": 71.86}, "sites": [["K", "2i", 0.0134, 0.3792, 0.0851], ["K", "2i", 0.0092, 0.425, 0.6597], ["K", "2i", 0.0367, 0.0813, 0.2432], ["K", "2i", 0.1552, 0.0842, 0.807], ["K", "2i", 0.1785, 0.9197, 0.4719], ["K", "2i", 0.2809, 0.2485, 0.8818], ["K", "2i", 0.31, 0.7624, 0.1821], ["K", "2i", 0.3222, 0.398, 0.194], ["K", "2i", 0.326, 0.6217, 0.482], ["K", "2i", 0.3371, 0.573, 0.7448], ["K", "2i", 0.4642, 0.9004, 0.6504], ["K", "2i", 0.4796, 0.1075, 0.0874], ["Al", "2i", 0.0927, 0.8574, 0.9912], ["Al", "2i", 0.1399, 0.2669, 0.4462], ["Al", "2i", 0.3434, 0.6114, 0.9904], ["Al", "2i", 0.3491, 0.2213, 0.5748], ["P", "2i", 0.0126, 0.7072, 0.6568], ["P", "2i", 0.0911, 0.6615, 0.1056], ["P", "2i", 0.1363, 0.1286, 0.5918], ["P", "2i", 0.1722, 0.0128, 0.0377], ["P", "2i", 0.2805, 0.7803, 0.8576], ["P", "2i", 0.3422, 0.3688, 0.4307], ["P", "2i", 0.406, 0.4092, 0.9604], ["P", "2i", 0.4954, 0.828, 0.318]], "relaxed_in": "r²SCAN+rVV10", "starting_structure": "a measured one from the Crystallography Open Database"}, "values": {"mean_charges_e": {"K": 0.75, "Al": 2.02, "P": -2.14}, "charges_of_unlike_sites_e": {"Al1": 2.07, "Al2": 1.97, "Al3": 2.1, "Al4": 1.94, "P1": -2.08, "P2": -2.15, "P3": -2.18, "P4": -2.13, "P5": -2.15, "P6": -2.19, "P7": -2.16, "P8": -2.08}, "mean_basin_volumes_Å3": {"K": 23.4, "Al": 8.5, "P": 47.1}}, "ground_state": {"method": "r²SCAN+rVV10", "program": "our DFT code", "energy_above_hull_meV_per_atom": 0, "magnetic_order": "none"}, "notes_on_the_results": {"notes": ["The remaining notes are on the crystal's structure and ground state.", "An estimate puts this formula's other structure higher. It rests on a stored DFT result in our DFT code's r²SCAN, shifted by a fit to the scale of our DFT code's r²SCAN+rVV10. Only the shift depends on a structure that a learned potential relaxed.", "At its size, the gap in r²SCAN+rVV10 is typically 20 to 40% too narrow, by our tests, and can be under half the real one."]}, "run_times": {"this_property": ["Our DFT code, r²SCAN+rVV10 single point with Bader charges (48 atoms, 32 k-points): 56 s on 16 vCPUs (AMD EPYC)."]}}